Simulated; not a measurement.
{"formula": "C16H20N2O6", "space_group": "P-1", "property": "relaxed structure and formation energy", "method": {"name": "r²SCAN+rVV10", "program": "dft", "known_error": "On molecular and organic crystals with hydrogen in our tests, none with a Hubbard U, it put 14 formation energies 0.1 eV per atom below their measured enthalpies, and made volumes 5% too small, on average. Its competing phases and elements may have used any of our builds. Put on one zero, their energies agreed within 0.13 meV per atom in nine of ten, but about one magnetic run in fifty ended in another state."}, "notes": ["The hull is built from a list of measured and predicted phases of these elements, in the same method. Most of those were relaxed by a learned potential and then loosely by DFT, which in a few left the potential's cell as it was.", "The formation energy leaves out zero-point energy, which matters with so much hydrogen.", "The cohesive energy is relative to free atoms, and not to free molecules.", "An organic compound can lie far above the hull and still keep, since its bonds change only over high barriers.", "The groups are judged by their atoms' distances, and leave out bonds to metals.", "A label such as C1 counts that element's sites, in the structure's order.", "The formation energy is relative to graphite, H₂ molecules, O₂ molecules and N₂ molecules.", "Our list of phases has no other structure of this formula, so none was compared.", "In a crystal of molecules, the gap in r²SCAN+rVV10 was typically 35 to 45% narrower than by G₀W₀ in our tests."], "values": {"formation_energy_eV_per_atom": -0.286, "energy_above_hull_meV_per_atom": 234, "cohesive_energy_eV_per_atom": 4.76, "band_gap_eV": 3.5, "gap_is_direct": false, "least_direct_gap_eV": 3.53, "density_g_per_cm3": 1.44, "volume_Å3_per_atom": 8.81, "magnetic_order": "none", "covalent_groups_of_non_metals_per_formula_unit": {"C12H12N2O2": 1, "C2H4O2": 2}, "dimensions_of_bonding": 0, "is_polar": false, "nearest_neighbours_Å": {"H–O": 1.02, "C–H": 1.08, "C–O": 1.22, "O–N": 1.32, "C–C": 1.37}, "neighbours": {"C1 and C3": "1 H at 1.08 Å, 1 N at 1.35 Å and 1 C at 1.37 to 1.38 Å (N–C–C 120°)", "C2 and C4": "1 H at 1.08 Å and 2 C at 1.37 to 1.40 Å (C–C–C 121°)", "C5": "3 C (2 at 1.40 and 1 at 1.50 Å)", "C6": "2 O at 1.22 and 1.33 Å (124° apart) and 1 C at 1.50 Å", "C7": "3 H (1 at 1.08 and 2 at 1.09 Å) and 1 C at 1.50 Å", "C8": "2 H at 1.09 and 1.10 Å (108° apart) and 2 C at 1.50 and 1.54 Å (C–C–C 112°)", "H1, H2, H3, H4, H5, H6, H8, H9 and H10": "1 C at 1.08 to 1.10 Å", "H7": "1 O at 1.02 Å, facing 1 O at 1.53 Å (O–H···O 167°)", "O1": "1 C at 1.22 Å", "O2": "1 N at 1.32 Å", "O3": "1 H at 1.02 Å and 1 C at 1.33 Å", "N": "1 O at 1.32 Å and 2 C at 1.35 Å"}, "lowest_mixture_of_other_formulas": [{"formula": "C", "share_of_atoms": 0.352}, {"formula": "NH3·H2O", "space_group": "Pbca", "share_of_atoms": 0.318, "formation_energy_eV_per_atom": -0.675}, {"formula": "H2O", "space_group": "R-3", "share_of_atoms": 0.273, "formation_energy_eV_per_atom": -1.067, "structure_is_from": "the Materials Project"}, {"formula": "CH4", "space_group": "I-43m", "share_of_atoms": 0.057, "formation_energy_eV_per_atom": -0.258, "structure_is_from": "the Materials Project"}], "energy_above_that_mixture_meV_per_atom": 234}, "measured": ["Measured at 173 K: a = 7.111 Å, b = 7.156 Å, c = 9.289 Å, α = 73.72°, β = 87.51° and γ = 64.42° (Boron and Knaust, Acta Crystallographica E, 2009; COD 2224533). The relaxed volume is 4.9% smaller. In the measured cell, the relaxed fractional coordinates put every atom but H within 0.10 Å of its measured place, and every H within 0.23 Å. A measured place of H is often rough, above all where it was found with X-rays, which hardly see H and put it too near the atom that it is bonded to.", "Measured: volume 9.26 Å³/atom (173 K, diffraction).", "Measured: volume 9.45 Å³/atom (293 K, diffraction)."], "structure": {"cell": {"a": 7.05, "b": 6.965, "c": 9.106, "alpha": 72.63, "beta": 86.67, "gamma": 65.66}, "sites": [["C", "2i", 0.0186, 0.3545, 0.2642], ["C", "2i", 0.0394, 0.75, 0.427], ["C", "2i", 0.1517, 0.1453, 0.52], ["C", "2i", 0.174, 0.54, 0.6864], ["C", "2i", 0.2078, 0.5887, 0.5296], ["C", "2i", 0.2605, 0.9615, 0.0129], ["C", "2i", 0.2984, 0.7988, 0.9261], ["C", "2i", 0.4165, 0.4677, 0.4768], ["H", "2i", 0.0562, 0.3854, 0.1451], ["H", "2i", 0.0537, 0.7911, 0.3034], ["H", "2i", 0.1737, 0.8626, 0.8369], ["H", "2i", 0.2912, 0.0226, 0.5916], ["H", "2i", 0.2969, 0.4131, 0.772], ["H", "2i", 0.3084, 0.6415, 1.0041], ["H", "2i", 0.3546, 0.9816, 0.2045], ["H", "2i", 0.4054, 0.5029, 0.3516], ["H", "2i", 0.4468, 0.771, 0.8726], ["H", "2i", 0.4664, 0.2893, 0.5289], ["O", "2i", 0.1409, 0.1564, 0.9663], ["O", "2i", 0.3629, 0.1017, 0.3181], ["O", "2i", 0.3748, 0.8699, 0.1465], ["N", "2i", 0.1786, 0.1987, 0.367]], "relaxed_in": "r²SCAN+rVV10", "before_relaxation": {"source": "a measured one from the Crystallography Open Database", "space_group": "P-1", "cell": {"a": 7.111, "b": 7.156, "c": 9.289, "alpha": 73.72, "beta": 87.51, "gamma": 64.42}, "sites": [["C", "2i", 0.0139, 0.3588, 0.2652], ["C", "2i", 0.0373, 0.7473, 0.4333], ["C", "2i", 0.1539, 0.1484, 0.5136], ["C", "2i", 0.1787, 0.5352, 0.6852], ["C", "2i", 0.2084, 0.5861, 0.5322], ["C", "2i", 0.2615, 0.9665, 0.0152], ["C", "2i", 0.3014, 0.8059, 0.9291], ["C", "2i", 0.4177, 0.4674, 0.478], ["H", "2i", 0.0326, 0.3955, 0.1609], ["H", "2i", 0.052, 0.786, 0.3283], ["H", "2i", 0.1925, 0.8686, 0.8456], ["H", "2i", 0.2692, 0.0386, 0.5819], ["H", "2i", 0.2919, 0.4267, 0.7558], ["H", "2i", 0.2993, 0.6741, 0.9963], ["H", "2i", 0.347, 0.9693, 0.1925], ["H", "2i", 0.4022, 0.5004, 0.3671], ["H", "2i", 0.4386, 0.77, 0.8892], ["H", "2i", 0.4662, 0.3095, 0.5222], ["O", "2i", 0.1504, 0.1588, 0.9662], ["O", "2i", 0.3625, 0.1038, 0.3155], ["O", "2i", 0.3623, 0.8736, 0.1513], ["N", "2i", 0.1761, 0.2029, 0.3645]]}}, "notes_on_the_results": {"notes": ["DFT reaches this structure both by itself and after a learned potential has taken the relaxation's first steps. No distortion of lower symmetry was looked for, except any that an order of spins or orbitals brings, so the crystal may be unstable against one.", "The strongest bonds, judged by their lengths, form separate C₁₂H₁₂O₂N₂ and C₂H₄O₂ groups, and the shortest contact between those is H–O at 1.53 Å. Between atoms other than H it is O–O at 2.54 Å.", "No moments survive from a start with parallel spins.", "The band gap is indirect, from the zone-boundary point k = (0, 0.5, 0.5) to a point near k = (0.24, −0.34, 0.08). The least direct gap lies at the zone-boundary point k = (0, 0.5, 0). Here k is in the reciprocal axes of the conventional cell."]}, "run_times": {"relaxation_and_ground_state": ["The learned potential PET-MAD, first guess at the structure, which DFT may not use (44 atoms): 37 s on 4 vCPUs (AMD EPYC).", "r²SCAN+rVV10 single point, 2 runs (44 atoms, 24 k-points, spin-polarised): 18 to 19 s each on 16 vCPUs (Intel Xeon).", "r²SCAN+rVV10 relaxation, 3 runs (44 atoms): from 13 s (120 k-points, 2 steps) to 37 s (24 k-points, 16 steps) on 16 vCPUs, summing to 72 s.", "r²SCAN+rVV10 single point with band energies, 2 runs (44 atoms, 24 k-points): 8 s (bands at 52 k-points) and 32 s (bands at 106 k-points) on 16 vCPUs.", "Together these used 42 vCPU-minutes."]}}